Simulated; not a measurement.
{"formula": "SiC", "crystal": "4H-SiC", "space_group": "P6_3mc", "property": "how much a point defect lowers the lattice thermal conductivity", "of": {"defect": "Bi on Si's site", "site": "2b (0.3333, 0.6667, 0.25)", "charge": 1, "unpaired_electrons": 0, "guest's_distance_from_that_site_in_r²SCAN_Å": 0.01, "masses_amu": {"Bi": 209.0, "Si": 28.1}, "1e20_per_cm3_as_percent_of_the_atoms": 0.1}, "series": ["Defects on Si's site in 4H-SiC, at a charge of +1, as scatterers of heat", "Bi on Si's site in 4H-SiC, at each charge, as a scatterer of heat", "Bi on Si's site in different crystals, at a charge of +1, as a scatterer of heat"], "method": {"programs": "VASP 6.6.1 for the forces, phono3py 4.13 for three-phonon scattering and the Boltzmann equation, FourPhonon 1.3 for four-phonon scattering, and our own scripts for the sum over the three lowest branches, isotope scattering (by Tamura's formula), relaxations, force constants and T-matrix", "steps": ["The defect's spin and starting structure were taken from a separate search of ours in VASP, among several structures.", "It was relaxed in r²SCAN in supercells of 72 and 256 sites, and from r²SCAN's structure in HSE06 and in PBEsol in 72, each at that method's own lattice constants, in a uniform background charge. Since one k-point can distort a defect in the small supercell, r²SCAN relaxed it there with 3 symmetric ones, and the force that one alone then leaves was taken out of the other two methods' relaxations. Its distances and stretching constants are given for the large supercell in r²SCAN, and for the small one in the other two.", "In each of those, force constants were calculated for the guest and its first neighbours, and for any far-moved or spin-bearing atoms and their neighbours, by moves of ±0.02 Å, with symmetry used for equivalent atoms. In r²SCAN's small supercell that was done for the nearest 17 atoms, out to about the second neighbours, and every method takes the outer ones' part from there. HSE06 and PBEsol take the change from the small supercell to the large one from r²SCAN. Further out, to about 8 Å, the change in the force constants comes from the defect's strain and the pure crystal's third-order constants.", "Each phonon's rate of scattering is the T-matrix's, which holds to all orders for one defect in an endless crystal (after Mingo and others, 2010). It's averaged over the defect's orientations, multiplied by the concentration, and added to the phonon's other rates. A rate that is given for a frequency is a weighted mean over the phonons within about 12% of it, each scaled to it as the fourth power (or within about 20% and as the square, for the pure crystal's). So near a sharp resonance it can be far from the rate at that very frequency. Mass and bonds interfere, so their separate parts don't add up to the whole. A resonance here is a frequency at which one scattering channel's phase shift rises through an odd multiple of π/2, where that channel scatters as strongly as it can. It may be sharp or very broad, and is counted only if the shift goes on by at least 0.1π before it falls back. The shifts are found with the crystal's spectrum smoothed over about 0.2% of its highest frequency, so a resonance that needs a sharper feature of that spectrum, such as a flat band's edge, isn't counted. In 200 tests on coarser grids of frequencies and wavevectors, 96% gave the same result within 3%. In the others the lowest resonance moved by up to 60%, or was found on only one grid.", "The pure crystal was relaxed in each method, at 0 K and with no thermal expansion. HSE06's was relaxed in r²SCAN with the hybrid's change in the forces and stress added, as found in a supercell of 72 atoms.", "Its harmonic force constants come from moving each atom by ±0.02 Å, in r²SCAN in a supercell of 256 atoms. HSE06's and PBEsol's are those, plus the method's own difference from r²SCAN in 72 atoms. Each supercell has one k-point, away from Γ, and a cutoff of 420 eV. The dipoles' long-range part has VASP's Born charges in PBEsol, and the electronic permittivity in r²SCAN from our DFT code. It's multiplied by 1.02 in HSE06 and 0.92 in PBEsol, as fitted to their distant force constants.", "Its third- and fourth-order constants were fitted to the forces in small, randomly shaken supercells, in r²SCAN and in PBEsol. HSE06 has no fit of its own. It takes r²SCAN's, with the third order multiplied by 1.03, the ratio of the two methods' cubic forces in one shaken supercell.", "The conductivity is the lattice's alone, with three-phonon, four-phonon and natural isotope scattering, and is a mean over directions unless one is named. Relaxation times were summed over a mesh of 3,703 wavevectors, except in the three lowest branches, which our own script summed over 6,000 distinct ones that crowd towards Γ. There the three- and four-phonon rates are interpolated, with the three-phonon ones near Γ calculated on meshes two and four times as fine. For longer waves than were calculated, both are taken to fall as the square of the frequency. What the full solution of the Boltzmann equation adds to the relaxation times' result was taken from a mesh of 1,125 wavevectors, and the tunnelling between branches was added."], "known_error": "This method missed our pass mark against measurements at 300 K. For 11 impurities that give few free carriers, r²SCAN's added thermal resistivity is typically off by a factor of 1.6, either way, where the mark was 1.5. The worst three are off by 2.5 to 3, and the conductivity itself typically by 22%. Of 21 pairs of their samples that differ clearly, 15 are in the right order. A twelfth impurity gave no result. It's much worse for dopants that give free carriers. For five in Si, 3C-SiC and GaN, the measured added resistivity is typically four times r²SCAN's, and can be far more, probably because the carriers' own scattering is left out. So these values aren't those of a crystal with that many free carriers. The change in the force constants is cut off beyond the nearest atoms, in every method alike. Against r²SCAN's own forces for a frozen sound wave, on ten dopants, that put the bonds' part of the scattering off by about 10% in the middle of the acoustic band, and by a typical factor of 1.5 (2.7 at worst) at the lowest frequencies tested, either way. Against published calculations of 12 defects, r²SCAN's added resistivity is within 40% for nine. For three shallow dopants it's about two to four times smaller than theirs, which we haven't explained."}, "results": {"r²SCAN": {"mean_conductivity_at_300_K_without_free_carriers_W_per_m_K": {"pure": 412, "1e17 per cm³": 405, "1e18 per cm³": 370, "1e19 per cm³": 275, "1e20 per cm³": 125, "1e21 per cm³": 32.3}, "defects_per_cm3_that_lower_it_by": {"a tenth": 9.5e+17, "half": 3e+19}, "with_1e20_defects_per_cm3": {"fall_at_300_K_percent": 70, "added_thermal_resistivity_at_300_K_m_K_per_kW": 5.6, "conductivity_at_300_K_with_part_of_the_scattering_W_per_m_K": {"the change of mass alone": 124, "the change of the bonds alone": 301}, "other_conductivities_W_per_m_K": {"across c, at 300 K": {"pure": 438, "with_defects": 131}, "along c, at 300 K": {"pure": 360, "with_defects": 114}, "at 200 K": {"pure": 898, "with_defects": 164}, "at 400 K": {"pure": 260, "with_defects": 103}, "at 600 K": {"pure": 150, "with_defects": 76.4}, "with boundaries that limit free paths to 20 nm, at 300 K": {"pure": 32.1, "with_defects": 25.8}, "with boundaries that limit free paths to 100 nm, at 300 K": {"pure": 93.8, "with_defects": 55.0}, "with boundaries that limit free paths to 1000 nm, at 300 K": {"pure": 233, "with_defects": 83.5}}, "below_which_half_of_the_heat_is_carried_by_relaxation_times_at_300_K": {"frequency_THz": {"pure": 5.1}, "free_path_nm": {"pure": 700}}, "mean_scattering_rates_of_phonons_at_300_K_per_ns": {"2 THz": {"by_the_defects": 6.5, "by_their_mass_alone": 5.1, "by_their_bonds_alone": 0.037, "in_the_pure_crystal": 1.9}, "3 THz": {"by_the_defects": 190, "by_their_mass_alone": 75, "by_their_bonds_alone": 0.24, "in_the_pure_crystal": 6.6}, "4 THz": {"by_the_defects": 600, "by_their_mass_alone": 900, "by_their_bonds_alone": 1.0, "in_the_pure_crystal": 6.6}, "6 THz": {"by_the_defects": 81, "by_their_mass_alone": 120, "by_their_bonds_alone": 11, "in_the_pure_crystal": 22}, "8 THz": {"by_the_defects": 64, "by_their_mass_alone": 61, "by_their_bonds_alone": 88, "in_the_pure_crystal": 30}, "12 THz": {"by_the_defects": 74, "by_their_mass_alone": 69, "by_their_bonds_alone": 33, "in_the_pure_crystal": 100}}}, "lowest_resonance": {"frequency_THz": 3.6}, "the_guest's_neighbours": [{"to": "4 C", "distance_Å": 2.15, "stretching_constant_eV_per_Å2": 13.1}], "Si's_neighbours_in_the_pure_crystal": [{"to": "4 C", "distance_Å": 1.89, "stretching_constant_eV_per_Å2": 10.0}], "principal_stiffnesses_against_moving_that_atom_alone_eV_per_Å2": {"Bi": [27.4, 28.2, 28.2], "Si in the pure crystal": [25.7, 26.5, 26.5]}}, "HSE06": {"mean_conductivity_at_300_K_without_free_carriers_W_per_m_K": {"pure": 454, "1e17 per cm³": 445, "1e18 per cm³": 403, "1e19 per cm³": 294, "1e20 per cm³": 130, "1e21 per cm³": 33.2}, "defects_per_cm3_that_lower_it_by": {"a tenth": 8.3e+17, "half": 2.6e+19}, "with_1e20_defects_per_cm3": {"fall_at_300_K_percent": 71, "added_thermal_resistivity_at_300_K_m_K_per_kW": 5.5, "conductivity_at_300_K_with_part_of_the_scattering_W_per_m_K": {"the change of mass alone": 129, "the change of the bonds alone": 332}, "other_conductivities_W_per_m_K": {"across c, at 300 K": {"pure": 482, "with_defects": 136}, "along c, at 300 K": {"pure": 396, "with_defects": 118}, "at 200 K": {"pure": 973, "with_defects": 168}, "at 400 K": {"pure": 287, "with_defects": 108}, "at 600 K": {"pure": 165, "with_defects": 80.7}, "with boundaries that limit free paths to 20 nm, at 300 K": {"pure": 33.0, "with_defects": 26.5}, "with boundaries that limit free paths to 100 nm, at 300 K": {"pure": 98.2, "with_defects": 56.8}, "with boundaries that limit free paths to 1000 nm, at 300 K": {"pure": 251, "with_defects": 86.4}}, "below_which_half_of_the_heat_is_carried_by_relaxation_times_at_300_K": {"frequency_THz": {"pure": 5.1}, "free_path_nm": {"pure": 820}}, "mean_scattering_rates_of_phonons_at_300_K_per_ns": {"2 THz": {"by_the_defects": 6.4, "by_their_mass_alone": 5.1, "by_their_bonds_alone": 0.034, "in_the_pure_crystal": 1.8}, "3 THz": {"by_the_defects": 180, "by_their_mass_alone": 75, "by_their_bonds_alone": 0.22, "in_the_pure_crystal": 6.0}, "4 THz": {"by_the_defects": 630, "by_their_mass_alone": 880, "by_their_bonds_alone": 0.94, "in_the_pure_crystal": 5.9}, "6 THz": {"by_the_defects": 82, "by_their_mass_alone": 120, "by_their_bonds_alone": 10, "in_the_pure_crystal": 20}, "8 THz": {"by_the_defects": 65, "by_their_mass_alone": 62, "by_their_bonds_alone": 82, "in_the_pure_crystal": 30}, "12 THz": {"by_the_defects": 75, "by_their_mass_alone": 70, "by_their_bonds_alone": 32, "in_the_pure_crystal": 91}}}, "lowest_resonance": {"frequency_THz": 3.6}, "the_guest's_neighbours": [{"to": "3 C", "distance_Å": 2.12, "stretching_constant_eV_per_Å2": 14.4}, {"to": "1 C", "distance_Å": 2.14, "stretching_constant_eV_per_Å2": 13.4}], "Si's_neighbours_in_the_pure_crystal": [{"to": "4 C", "distance_Å": 1.88, "stretching_constant_eV_per_Å2": 10.5}], "principal_stiffnesses_against_moving_that_atom_alone_eV_per_Å2": {"Bi": [28.2, 29.0, 29.0], "Si in the pure crystal": [26.4, 27.1, 27.1]}}, "PBEsol": {"mean_conductivity_at_300_K_without_free_carriers_W_per_m_K": {"pure": 415, "1e17 per cm³": 407, "1e18 per cm³": 368, "1e19 per cm³": 268, "1e20 per cm³": 121, "1e21 per cm³": 31.5}, "defects_per_cm3_that_lower_it_by": {"a tenth": 8.3e+17, "half": 2.7e+19}, "with_1e20_defects_per_cm3": {"fall_at_300_K_percent": 71, "added_thermal_resistivity_at_300_K_m_K_per_kW": 5.8, "conductivity_at_300_K_with_part_of_the_scattering_W_per_m_K": {"the change of mass alone": 120, "the change of the bonds alone": 300}, "other_conductivities_W_per_m_K": {"across c, at 300 K": {"pure": 440, "with_defects": 127}, "along c, at 300 K": {"pure": 363, "with_defects": 110}, "at 200 K": {"pure": 888, "with_defects": 158}, "at 400 K": {"pure": 262, "with_defects": 99.5}, "at 600 K": {"pure": 151, "with_defects": 74.0}, "with boundaries that limit free paths to 20 nm, at 300 K": {"pure": 31.6, "with_defects": 25.4}, "with boundaries that limit free paths to 100 nm, at 300 K": {"pure": 92.0, "with_defects": 53.9}, "with boundaries that limit free paths to 1000 nm, at 300 K": {"pure": 230, "with_defects": 81.5}}, "below_which_half_of_the_heat_is_carried_by_relaxation_times_at_300_K": {"frequency_THz": {"pure": 4.9}, "free_path_nm": {"pure": 850}}, "mean_scattering_rates_of_phonons_at_300_K_per_ns": {"2 THz": {"by_the_defects": 8.4, "by_their_mass_alone": 6.3, "by_their_bonds_alone": 0.046, "in_the_pure_crystal": 2.2}, "3 THz": {"by_the_defects": 370, "by_their_mass_alone": 110, "by_their_bonds_alone": 0.31, "in_the_pure_crystal": 6.0}, "4 THz": {"by_the_defects": 340, "by_their_mass_alone": 800, "by_their_bonds_alone": 1.3, "in_the_pure_crystal": 5.8}, "6 THz": {"by_the_defects": 69, "by_their_mass_alone": 100, "by_their_bonds_alone": 17, "in_the_pure_crystal": 23}, "8 THz": {"by_the_defects": 69, "by_their_mass_alone": 59, "by_their_bonds_alone": 89, "in_the_pure_crystal": 35}, "12 THz": {"by_the_defects": 70, "by_their_mass_alone": 68, "by_their_bonds_alone": 24, "in_the_pure_crystal": 100}}}, "lowest_resonance": {"frequency_THz": 3.4}, "the_guest's_neighbours": [{"to": "3 C", "distance_Å": 2.14, "stretching_constant_eV_per_Å2": 13.4}, {"to": "1 C", "distance_Å": 2.15, "stretching_constant_eV_per_Å2": 12.4}], "Si's_neighbours_in_the_pure_crystal": [{"to": "4 C", "distance_Å": 1.89, "stretching_constant_eV_per_Å2": 10.1}], "principal_stiffnesses_against_moving_that_atom_alone_eV_per_Å2": {"Bi": [25.9, 26.6, 26.6], "Si in the pure crystal": [24.6, 25.3, 25.3]}}}, "agreement": "At 300 K, 1e20 of these defects per cm³ lower the mean conductivity by 70% in r²SCAN, 71% in HSE06 and 71% in PBEsol. So the methods agree closely on the added resistivity, whose largest value is 1.06 times the smallest. Beside that of the Si that it replaces, the guest's mean stiffness is 7% higher in r²SCAN, 7% higher in HSE06 and 5% higher in PBEsol. In every method the change of mass alone scatters more than that of the bonds. The lowest resonance is at 3.6 THz in r²SCAN, 3.6 THz in HSE06 and 3.4 THz in PBEsol.", "structure": {"host": {"cell_in_Å": {"r²SCAN": {"a": 3.076, "c": 10.071}, "HSE06": {"a": 3.069, "c": 10.048}, "PBEsol": {"a": 3.079, "c": 10.08}}, "sites_in_r²SCAN": [["Si", "2a", 0.0, 0.0, 0.0], ["Si", "2b", 0.3333, 0.6667, 0.25], ["C", "2a", 0.0, 0.0, 0.1874], ["C", "2b", 0.3333, 0.6667, 0.4381]], "starting_structure": "a calculated one from the Alexandria database"}, "the_guest's_place_in_r²SCAN_as_fractions_of_the_cell": [0.332, 0.665, 0.251], "nearby_atoms_in_r²SCAN_in_Å_from_the_guest_with_x_along_a_and_y_in_the_plane_of_a_and_b": [["Bi", 0.0, 0.0, 0.0], ["C", 1.74, 1.01, -0.73], ["C", 0.01, -2.02, -0.73], ["C", 0.01, 0.0, 2.15], ["C", -1.74, 1.02, -0.73], ["Si", -3.14, 0.01, -0.01], ["Si", -1.56, -2.73, -0.01], ["Si", -1.57, 2.73, -0.01], ["Si", 1.58, -2.72, -0.01], ["Si", 3.15, 0.01, -0.01], ["Si", 1.58, 2.73, -0.01], ["Si", 0.01, -1.82, 2.59], ["Si", -1.57, 0.92, 2.59], ["Si", 0.0, -1.82, -2.6], ["Si", -1.57, 0.91, -2.6], ["Si", 1.58, 0.91, -2.6], ["Si", 1.58, 0.91, 2.58]]}, "notes": {"on all the methods": ["These values are for this defect alone, spread at random, with no clusters or precipitates. The higher concentrations may be far more than the crystal can dissolve.", "A charged defect comes with free carriers or with other defects that balance its charge, and their own scattering is left out, as is any heat that carriers conduct. For a shallow dopant, the free carriers can scatter more than the dopant does.", "The charge's pull on the ions is included only within the supercell. In 16 tests in r²SCAN, carrying it on to 11 Å by Coulomb's law typically raised the added resistivity by about 10% (from −4 to +21%), so it's probably a little low here, unless other charges screen that pull. The rates at the lowest frequencies typically rose by half, and at most nearly threefold, while some others fell. In 56 more tests it moved the lowest resonance by over 10% in about a tenth, and at most by a factor of two.", "Spin–orbit coupling is left out.", "In r²SCAN, the added resistivity at 1e20 per cm³ changes by 4.3% without the finest mesh of wavevectors, by relaxation times, and by 0.64% if the second neighbours' own force constants come from the strain alone.", "In the small supercell, one k-point leaves a force of up to 0.31 eV/Å in r²SCAN on the structure that was relaxed with several. So the defect feels its periodic images strongly there, and the other methods' differences from r²SCAN are less sure.", "The pure crystal's own force constants and scattering rates were calculated once beforehand, in 392 core-hours, which the runs below leave out.", "VASP prints its BRMIX warning once in a charged cell's first, rough run, since that starts from neutral atoms' density. That one is harmless."]}, "run_times": ["r²SCAN relaxation in VASP, 2 runs (72 to 256 atoms): 255 to 883 s each on 32 vCPUs (AMD EPYC, Intel Xeon).", "r²SCAN relaxation in VASP (72 atoms): 62 s on 16 vCPUs (Intel Xeon).", "r²SCAN force constants in VASP (72 atoms): 1,048 s on 16 vCPUs (AMD EPYC).", "the change in the force constants, and the supercell's stability, 4 runs: 1 to 2 s each on 4 vCPUs (AMD EPYC, Intel Xeon).", "r²SCAN force constants in VASP, 3 runs (256 atoms): 1,391 to 1,787 s each on 32 vCPUs (AMD EPYC, Intel Xeon).", "the T-matrix, and the Boltzmann equation in phono3py, 3 runs: 260 to 276 s each on 16 vCPUs (Intel Xeon).", "the scattering's phase shifts, for any resonances, 3 runs: 90 to 100 s each on 16 vCPUs (AMD EPYC).", "HSE06 relaxation in VASP (72 atoms): 297 s on 16 vCPUs (AMD EPYC).", "HSE06 force constants in VASP (72 atoms): 1,394 s on 16 vCPUs (AMD EPYC).", "PBEsol relaxation in VASP (72 atoms): 50 s on 16 vCPUs (AMD EPYC).", "PBEsol force constants in VASP (72 atoms): 351 s on 16 vCPUs (AMD EPYC)."]}